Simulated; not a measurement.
{"material": "amorphous SiO₂/largely crystalline HfO₂ with an oxide layer of Pr, at 10.9×10¹⁴ cations/cm²", "family": "thinner and thicker dipole layers between amorphous silica and largely crystalline hafnia", "design": {"dopant": "Pr", "codopant": null, "share": 50, "cations": 12}, "added_cations_1e14_per_cm2": {"Pr": 10.88}, "method": "Learned potentials made this structure. NEP89 quenched the two films, and PET-MAD relaxed them, and then, with every mass set to 25 u, melted the middle of the stack at 5000 K, held it at 3200 K for 4.5 ps, cooled it to 1400 K in 9 ps and then to 100 K, and relaxed it. r²SCAN in our DFT code at 500 eV (PAW, Γ point, dipole correction) then relaxed it for up to 12 steps, towards 0.12 eV/Å. Atoms tagged 0 stayed where the potentials put them, and those tagged 2 moved as one body. The undoped stacks' and crystalline oxides' values were calculated beforehand in our DFT code, with the same PAW files. A threshold shift is the vacuum step of a blank, which is the same stack with a layer of HfO₂, less this stack's. The learned potential is poor for open 4f shells, so it melted La in place of Pr, and only the DFT relaxation tells the two apart. There Pr is trivalent, with its 4f electrons held in the core, so their levels are left out of the gap. The blank's layer has as many cations as this one. What HSE06 adds to the blank is taken from a blank with eight. No cell was tested for whether bonds still join the silica to the hafnia.", "check_against_measurements": "At this dose the method failed its check. With La, Al and Y, mean shifts from the blank were 0.37 V off, where predicting no shift gives 0.29, though the three came out in the measured order. From the stack with no layer, which wasn't the check's zero, they were 0.20 V off. The measured values were interpolated or scaled from other doses, and the other elements and quantities are unchecked at this one. No measured shift was compared for Pr.", "limits": "There is no silicon channel, gate metal or fixed charge, and the layer was put at the interface by hand. The potentials have no explicit long-range electrostatics. PET-MAD's energies favour large dipoles more than r²SCAN's do, so it probably exaggerates differences between layers. The slab's free faces can set its gap. The melt's height is fixed by an assumed volume for each oxide, which the added thickness mostly repeats.", "note": "This is one small glass. Its step scatters from glass to glass by 0.6 to 1.2 V, depending on the layer, so only the mean of many is a prediction. A state's shares are as our DFT code divides it among the atoms, and another division would give other shares.", "caution": "Some of these results are doubtful; see the notes after them.", "zero_of_the_shifts": "The blank only adds HfO₂ to HfO₂, which should shift nothing, yet its vacuum step lies 0.41 ± 0.05 V from that of the stack with no layer, for an unknown cause. So the zero of these shifts is unsure by about that much, and those from the blank were mostly more negative than the measured ones.", "threshold_shift_of_all_cells_V": {"mean": -0.858, "standard_error": 0.08, "cells": 127, "mean_from_the_stack_with_no_layer": -0.445}, "r2SCAN": {"vacuum_step_hafnia_less_silica_eV": -1.581, "slab_gap_eV": 3.077, "highest_filled_state_shares": {"O": 0.94, "Si": 0.0, "Hf": 0.01, "Pr": 0.05}, "lowest_empty_state_shares": {"O": 0.41, "Si": 0.0, "Hf": 0.59, "Pr": 0.0}, "threshold_shift_V": -0.212, "largest_force_left_eV_per_angstrom": 0.12, "dopants": {"Pr": {"effective_coordination_number": 5.79, "oxygen_bond_angstrom": 2.44, "share_of_its_oxygens_on_Si": 0.49, "share_of_its_oxygens_on_Hf": 0.44}}, "Si_O_Si_bridges": 39, "oxygens_on_one_Si": 18, "O_O_bonds": 0}, "structure_from_the_learned_potentials": {"cell_angstrom": [10.5, 10.5, 31.0], "elements": "O O O O O O Si Si Si O O O Si O Si Si Si Si O O O O O Si O O O Si O O Si O O O Si O O O Si O O Si O O O O O Si Si O Si O O O O O Si O O Si O Si O Si Si Si O O Si O O O O Hf Hf O Hf Hf O O Hf O O O Hf O O O O O O O Hf O Hf O O O O O Hf Hf O O O Hf Hf Hf O Hf O Hf O O O Hf O Hf O O O O O Hf O O O O O Hf O O Hf O Hf O O O Hf O O Hf Hf O Pr O Pr O Pr O O O O Pr O Pr Pr O O O Pr Pr Pr O Pr Pr O O O O Pr O O O", "tags": "110011000000110100011000011101011011011011000001000010111000010101010111122221121222212121222121212221222112111121121212212111122212111111112212111111111111111111111111111111", "positions_angstrom": [[4.078, 1.44, 12.754], [0.551, 5.727, 12.097], [2.245, 6.961, 6.077], [9.739, 0.756, 5.291], [1.838, 1.015, 11.321], [7.836, 10.24, 9.319], [4.377, 3.445, 6.859], [8.325, 4.834, 6.639], [2.793, 5.748, 7.006], [3.972, 4.904, 6.226], [1.731, 2.239, 8.929], [9.006, 8.667, 5.618], [3.055, 7.29, 14.968], [7.77, 1.679, 11.21], [6.05, 4.673, 8.867], [8.703, 0.485, 10.529], [5.438, 9.182, 6.695], [8.047, 7.608, 6.416], [8.058, 1.578, 7.061], [2.875, 5.218, 10.695], [3.766, 7.63, 10.781], [2.16, 9.079, 7.828], [0.265, 2.458, 6.867], [9.608, 6.411, 8.65], [4.755, 3.789, 8.419], [6.89, 3.895, 10.009], [5.755, 10.096, 10.766], [0.996, 1.974, 10.347], [3.973, 8.956, 6.02], [8.8, 6.822, 12.727], [6.451, 1.424, 6.939], [10.021, 1.323, 10.11], [3.537, 8.797, 15.248], [10.213, 9.863, 7.498], [9.516, 5.319, 12.69], [8.754, 4.216, 11.757], [1.187, 9.284, 5.42], [5.433, 5.976, 9.686], [9.132, 10.405, 14.908], [9.506, 5.06, 7.752], [9.146, 6.461, 10.18], [1.742, 4.615, 11.753], [5.422, 9.258, 8.338], [1.712, 4.614, 7.477], [3.032, 2.526, 6.745], [6.487, 8.022, 6.289], [5.645, 2.652, 6.227], [3.783, 6.303, 9.87], [9.346, 2.083, 6.201], [3.34, 6.514, 8.318], [2.411, 8.58, 6.292], [6.914, 4.845, 7.486], [8.779, 9.738, 11.589], [8.411, 7.38, 8.024], [0.56, 9.3, 10.001], [0.894, 3.446, 11.007], [2.706, 0.633, 12.658], [0.404, 7.352, 8.421], [8.251, 6.157, 5.702], [1.647, 2.975, 7.5], [6.047, 0.08, 6.135], [3.988, 8.16, 12.334], [5.942, 1.275, 8.472], [7.451, 3.31, 11.436], [10.173, 9.781, 5.877], [6.164, 10.393, 9.276], [8.738, 3.546, 5.717], [5.568, 8.277, 12.641], [0.667, 8.96, 8.442], [6.481, 3.27, 12.71], [6.819, 7.416, 17.105], [3.011, 9.498, 12.408], [5.585, 3.814, 16.407], [2.127, 4.498, 24.177], [9.124, 4.491, 24.183], [0.375, 0.356, 23.886], [0.38, 7.081, 25.278], [5.816, 9.045, 20.364], [9.049, 9.007, 22.034], [7.378, 5.606, 23.898], [0.87, 6.401, 17.44], [7.378, 0.357, 23.892], [5.63, 5.937, 25.709], [0.36, 3.078, 23.694], [3.876, 1.828, 25.278], [0.823, 9.884, 19.746], [2.125, 0.688, 25.695], [6.854, 5.619, 15.126], [5.624, 3.126, 25.663], [2.235, 9.918, 22.113], [2.135, 8.381, 25.642], [3.894, 8.33, 23.69], [0.372, 1.829, 25.277], [1.784, 4.473, 22.043], [3.885, 7.083, 25.278], [3.006, 0.201, 17.657], [9.131, 8.378, 25.655], [1.176, 4.604, 16.743], [2.131, 5.941, 25.701], [2.119, 3.128, 25.644], [5.631, 9.743, 24.174], [0.537, 9.051, 21.493], [9.127, 0.683, 25.703], [3.88, 0.357, 23.883], [5.635, 8.379, 25.653], [7.467, 1.209, 21.466], [8.099, 6.648, 18.443], [5.63, 4.492, 24.186], [9.625, 4.666, 14.161], [0.644, 2.495, 21.665], [3.144, 2.657, 15.931], [3.971, 0.975, 21.698], [5.622, 0.683, 25.701], [1.363, 7.311, 21.212], [5.444, 4.798, 21.733], [7.374, 1.829, 25.285], [4.292, 0.009, 20.018], [9.126, 9.742, 24.176], [4.565, 3.102, 18.971], [9.133, 5.936, 25.707], [3.884, 3.078, 23.697], [3.197, 7.083, 13.297], [3.882, 5.605, 23.893], [7.905, 7.281, 21.919], [9.532, 1.273, 21.665], [5.703, 10.101, 22.11], [7.55, 1.991, 17.186], [9.118, 3.126, 25.661], [7.372, 3.076, 23.7], [2.129, 9.747, 24.17], [7.23, 0.015, 19.93], [0.377, 5.604, 23.892], [6.011, 3.749, 20.127], [5.858, 1.69, 14.881], [5.653, 5.738, 16.654], [9.155, 5.726, 21.831], [1.843, 8.148, 17.819], [5.898, 7.484, 21.685], [2.69, 9.412, 19.069], [4.178, 8.014, 19.666], [0.374, 8.328, 23.692], [7.383, 7.083, 25.285], [0.51, 5.499, 20.678], [7.384, 8.327, 23.695], [3.787, 6.429, 21.419], [1.788, 0.812, 13.964], [2.151, 3.193, 18.337], [7.657, 9.784, 14.558], [6.197, 0.402, 13.018], [0.153, 3.505, 20.102], [2.327, 4.042, 13.125], [2.355, 1.875, 20.972], [9.26, 1.482, 14.545], [7.692, 3.224, 15.24], [3.963, 6.128, 15.681], [0.371, 8.455, 12.063], [9.197, 1.108, 18.317], [9.518, 10.069, 16.465], [0.488, 1.958, 17.191], [7.65, 7.855, 19.96], [5.104, 1.579, 17.1], [7.342, 7.833, 10.897], [8.236, 7.491, 15.04], [1.952, 5.48, 19.2], [1.58, 9.824, 15.918], [0.891, 2.968, 15.048], [7.707, 2.728, 20.231], [10.171, 9.359, 14.111], [9.429, 6.746, 16.819], [9.979, 6.309, 19.148], [4.376, 3.481, 14.179], [6.706, 5.216, 18.665], [5.568, 2.12, 21.497], [1.493, 7.161, 15.425]]}, "structure_after_r2SCAN": {"cell_angstrom": [10.5, 10.5, 31.0], "elements": "O O O O O O Si Si Si O O O Si O Si Si Si Si O O O O O Si O O O Si O O Si O O O Si O O O Si O O Si O O O O O Si Si O Si O O O O O Si O O Si O Si O Si Si Si O O Si O O O O Hf Hf O Hf Hf O O Hf O O O Hf O O O O O O O Hf O Hf O O O O O Hf Hf O O O Hf Hf Hf O Hf O Hf O O O Hf O Hf O O O O O Hf O O O O O Hf O O Hf O Hf O O O Hf O O Hf Hf O Pr O Pr O Pr O O O O Pr O Pr Pr O O O Pr Pr Pr O Pr Pr O O O O Pr O O O", "tags": "110011000000110100011000011101011011011011000001000010111000010101010111122221121222212121222121212221222112111121121212212111122212111111112212111111111111111111111111111111", "positions_angstrom": [[4.208, 1.468, 12.61], [0.664, 5.786, 11.989], [2.245, 6.961, 6.077], [9.739, 0.756, 5.291], [1.87, 1.032, 11.304], [7.858, 10.262, 9.296], [4.377, 3.445, 6.859], [8.325, 4.834, 6.639], [2.793, 5.748, 7.006], [3.972, 4.904, 6.226], [1.731, 2.239, 8.929], [9.006, 8.667, 5.618], [3.241, 7.39, 14.81], [7.795, 1.69, 11.225], [6.05, 4.673, 8.867], [8.73, 0.493, 10.518], [5.438, 9.182, 6.695], [8.047, 7.608, 6.416], [8.058, 1.578, 7.061], [2.974, 5.233, 10.664], [3.841, 7.7, 10.685], [2.16, 9.079, 7.828], [0.265, 2.458, 6.867], [9.608, 6.411, 8.65], [4.755, 3.789, 8.419], [6.908, 3.872, 9.974], [5.788, 10.093, 10.738], [1.018, 1.99, 10.351], [3.973, 8.956, 6.02], [8.951, 6.864, 12.68], [6.451, 1.424, 6.939], [10.034, 1.357, 10.119], [3.688, 8.914, 15.002], [10.213, 9.863, 7.498], [9.632, 5.347, 12.573], [8.854, 4.244, 11.642], [1.187, 9.284, 5.42], [5.484, 6.001, 9.661], [9.335, 10.5, 14.773], [9.506, 5.06, 7.752], [9.157, 6.456, 10.173], [1.835, 4.641, 11.7], [5.422, 9.258, 8.338], [1.712, 4.614, 7.477], [3.032, 2.526, 6.745], [6.487, 8.022, 6.289], [5.645, 2.652, 6.227], [3.843, 6.339, 9.842], [9.346, 2.083, 6.201], [3.34, 6.514, 8.318], [2.411, 8.58, 6.292], [6.914, 4.845, 7.486], [8.792, 9.738, 11.565], [8.411, 7.38, 8.024], [0.552, 9.341, 9.979], [0.958, 3.473, 10.994], [2.822, 0.672, 12.58], [0.404, 7.352, 8.421], [8.251, 6.157, 5.702], [1.647, 2.975, 7.5], [6.047, 0.08, 6.135], [4.079, 8.221, 12.236], [5.942, 1.275, 8.472], [7.53, 3.346, 11.388], [10.173, 9.781, 5.877], [6.181, 10.392, 9.255], [8.738, 3.546, 5.717], [5.661, 8.321, 12.566], [0.667, 8.96, 8.442], [6.602, 3.419, 12.686], [7.126, 7.528, 16.963], [3.081, 9.538, 12.312], [5.811, 3.94, 16.143], [2.647, 4.689, 23.848], [9.644, 4.683, 23.854], [0.896, 0.548, 23.556], [0.901, 7.272, 24.949], [6.311, 9.104, 20.067], [9.565, 9.087, 21.701], [7.899, 5.798, 23.569], [1.198, 6.455, 17.201], [7.899, 0.549, 23.563], [6.15, 6.129, 25.38], [0.88, 3.269, 23.365], [4.397, 2.02, 24.949], [1.304, 10.004, 19.455], [2.646, 0.88, 25.366], [7.134, 5.762, 14.927], [6.144, 3.317, 25.333], [2.756, 10.055, 21.784], [2.656, 8.572, 25.312], [4.415, 8.522, 23.361], [0.892, 2.021, 24.948], [2.335, 4.646, 21.732], [4.406, 7.275, 24.948], [3.441, 0.245, 17.412], [9.651, 8.57, 25.326], [1.315, 4.601, 16.595], [2.652, 6.133, 25.372], [2.639, 3.319, 25.315], [6.151, 9.934, 23.844], [1.039, 9.149, 21.176], [9.647, 0.874, 25.374], [4.4, 0.549, 23.554], [6.156, 8.571, 25.324], [7.911, 1.284, 21.186], [8.471, 6.682, 18.192], [6.15, 4.684, 23.857], [9.806, 4.629, 14.005], [1.099, 2.591, 21.376], [3.392, 2.747, 15.878], [4.432, 1.064, 21.327], [6.142, 0.874, 25.372], [1.9, 7.428, 20.91], [5.98, 4.918, 21.448], [7.895, 2.021, 24.956], [4.81, 0.087, 19.674], [9.646, 9.934, 23.847], [4.924, 3.197, 18.778], [9.654, 6.127, 25.378], [4.405, 3.27, 23.368], [3.314, 7.098, 13.153], [4.403, 5.796, 23.564], [8.391, 7.372, 21.645], [9.984, 1.388, 21.392], [6.218, 10.235, 21.787], [7.816, 2.128, 16.965], [9.638, 3.318, 25.332], [7.893, 3.267, 23.371], [2.649, 9.938, 23.841], [7.736, 0.077, 19.64], [0.897, 5.795, 23.563], [6.441, 3.808, 19.851], [6.023, 1.728, 14.725], [5.94, 5.852, 16.438], [9.649, 5.804, 21.616], [2.227, 8.205, 17.597], [6.371, 7.615, 21.455], [3.158, 9.437, 18.789], [4.67, 8.068, 19.385], [0.895, 8.52, 23.363], [7.903, 7.274, 24.955], [1.007, 5.612, 20.379], [7.905, 8.519, 23.366], [4.272, 6.512, 21.122], [1.995, 0.922, 13.934], [2.494, 3.218, 18.079], [7.854, 9.893, 14.44], [6.292, 0.349, 12.95], [0.586, 3.618, 19.848], [2.431, 4.078, 13.07], [2.807, 1.994, 20.649], [9.501, 1.577, 14.438], [7.837, 3.324, 14.968], [4.207, 6.281, 15.543], [0.473, 8.413, 12.017], [9.459, 1.221, 18.106], [9.702, 10.101, 16.326], [0.888, 1.795, 16.969], [8.091, 7.909, 19.704], [5.415, 1.682, 16.942], [7.408, 7.892, 10.856], [8.49, 7.649, 14.935], [2.379, 5.564, 18.894], [1.774, 10.009, 15.864], [1.046, 3.013, 14.898], [8.151, 2.774, 19.908], [10.371, 9.45, 13.982], [9.745, 6.783, 16.603], [10.376, 6.46, 18.95], [4.511, 3.48, 14.043], [7.083, 5.247, 18.394], [6.039, 2.222, 21.232], [1.687, 7.198, 15.256]]}, "notes_on_the_results": {"known_limit": "Where our DFT code holds a lanthanide's 4f shell in the core, it uses pslibrary's PAW files with an added f projector. That projector was set by agreement with VASP, so a repeat in VASP isn't wholly independent. "}, "run_times": ["melt and quench of 2 cells with the learned potential PET-MAD, 64 runs (174 atoms): 2,315 to 6,805 s each on 4 vCPUs (AMD EPYC, Intel Xeon).", "r²SCAN relaxation in our DFT code, 128 runs (174 atoms): 188 to 1,014 s each on 16 vCPUs (AMD EPYC, Intel Xeon).", "HSE06 single point in our DFT code, 4 runs (174 atoms): 614 to 946 s each on 16 vCPUs (AMD EPYC, Intel Xeon)."]}